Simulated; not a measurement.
{"formula": "Ba2Ga2Ge2As", "space_group": "C2/m", "property": "electric field gradients and quadrupole couplings", "method": {"name": "r²SCAN", "program": "dft", "known_error": "In our tests on 74 crystals, 83 quadrupole couplings of various elements lay typically 10% from the measured ones, and within 25% four times in five, though small ones can be far off."}, "notes": ["The gradients are for atoms at rest. Vzz is the tensor's principal value of largest size. A coupling is the size of eQVzz/h, for the isotope's tabulated quadrupole moment Q (Stone, IAEA, INDC(NDS)-0833, 2021)."], "caution": "Some of these results are doubtful; see the notes after them.", "values": {"sites": {"Ba": {"Vzz_1e21_V_per_m2": 9.66, "asymmetry": 0.41, "isotope": "137Ba", "quadrupole_coupling_size_MHz": 55.1, "highest_NQR_line_MHz": 28.3}, "Ga": {"Vzz_1e21_V_per_m2": -3.86, "asymmetry": 0.3, "isotope": "69Ga", "quadrupole_coupling_size_MHz": 16.0, "highest_NQR_line_MHz": 8.11}, "Ge": {"Vzz_1e21_V_per_m2": -3.06, "asymmetry": 0.32, "isotope": "73Ge", "quadrupole_coupling_size_MHz": 14.5, "highest_NQR_line_MHz": 2.4}, "As": {"Vzz_1e21_V_per_m2": 25.1, "asymmetry": 0.42, "Vzz_axis": "towards a neighbouring Ga", "isotope": "75As", "quadrupole_coupling_size_MHz": 189, "highest_NQR_line_MHz": 97.2}}}, "structure": {"cell": {"a": 10.551, "b": 4.717, "c": 9.331, "beta": 125.01}, "sites": [["Ba", "4i", 0.4353, 0, 0.1988], ["Ga", "4i", 0.2198, 0, 0.3482], ["Ge", "4i", 0.1408, 0, 0.5615], ["As", "2a", 0, 0, 0]], "relaxed_in": "r²SCAN", "starting_structure": "a calculated one from the Alexandria database"}, "ground_state": {"method": "r²SCAN", "program": "dft", "energy_above_hull_meV_per_atom": 109, "magnetic_order": "none"}, "notes_on_the_results": {"notes": ["By Löwdin's projections, As's p orbital along the axis of Vzz holds 1.02 electrons, and the two across it 1.40 each on average. These counts move charge from anions to cations, so they compare only between sites with like neighbours, and to about 0.03 electron. In our tests such counts followed large changes of a gradient, but not always those of about 10%.", "At Ba, Ga and Ge, a coarser mesh of k-points may change the gradient by up to a quarter, or by 0.04 × 10²¹ V/m² where it is small."]}, "run_times": {"this_property": ["r²SCAN single point with electric field gradients, 2 runs (7 atoms): 11 s (1,080 k-points) and 58 s (2,240 k-points) on 16 vCPUs.", "r²SCAN single point (7 atoms, 576 k-points): 11 s on 16 vCPUs (AMD EPYC).", "Together these used 21 vCPU-minutes."]}}